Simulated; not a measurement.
{"step": "Al(CH3)2(Cp)* → Al(CH3)(Cp)* + CH3*", "abbreviations": {"Cp": "cyclopentadienyl, C5H5"}, "face": "Ni₂Al₃(10-11)", "about": "Part of a network of reactions for the thermal atomic layer deposition of Ni2Al3 on itself. The slab was cut from the crystal at rev-vdW-DF2's lattice (a = 4.023, c = 4.895 Å), and is 8.5 Å thick, with its lowest 56% of atoms held and Al outermost. In rev-vdW-DF2 it had the lowest surface energy of 27 endings of 9 low-index faces that aren't polar, each in its smallest cell, at chemical potentials midway between those of the film's equilibria with its two neighbouring solids. In rev-vdW-DF2's tests of this slab with Cl, CO and an adatom, a finer k-mesh than the energies' moved an energy of adsorption by up to 0.01 eV (0.9%), a wider cell (where the site was the same) by 0.01 eV (0.9%), and more held layers by 0.04 eV (2.9%), where the percentages are of those energies' mean size.", "method": "Plane-wave PAW DFT in our DFT code. rev-vdW-DF2 made the structures and vibrations, from starts that learned potentials proposed, and r²SCAN+rVV10, optB88-vdW and RPBE are single points on those structures. optB88-vdW is close kin to rev-vdW-DF2, so their agreement shows little, and RPBE has no dispersion, so it binds large fragments too weakly. A star marks what is adsorbed. Each fragment is alone in its cell on a clean face, where a film that grows is crowded and rough. Energies are electronic, with no zero-point energy unless they say so. The slab is Al60Ni30, with its lowest 50 atoms held, in a cell of 1.21 nm² by 27.5 Å, with a dipole correction. Its k-mesh is 2×2 shifted for structures and 3×3 for energies, which are extrapolated from a Gaussian smearing of 0.2 eV. Each energy had a search for lower electronic states. rev-vdW-DF2's also tested for a magnet, and the other methods have spin only where it found one. Wavenumbers are with the slab held still, so by the reduced mass the stretch of a bond to one of its atoms is too low, by up to about half where that atom is much the lighter. Reactants and products are each at their lowest found, and apart, from runs that aren't among those timed here. Free molecules and solids were relaxed in rev-vdW-DF2 too, in cells and meshes of their own, and each method has one cutoff for them and the slab. Atoms count as bonded within 1.22 times the sum of their covalent radii plus 0.1 Å, and hollows of different stacking aren't told apart.", "search": "The learned potential PET-MAD began 18 scans and 40 guesses with the bonds half made, and refined the lowest, which it also tried at 24 other places. Another learned potential climbed from 32 copies of the lowest tops. DFT tried 4 of the lowest paths, and a lower one may exist. Moves between sites and conformers are taken to be faster than the step. One calculator jumped between all these structures, which is the likely cause of any warning on its trajectory's energy.", "known_errors": ["Against 15 barriers of small molecules on Ru, Rh, Ir and NiAl, derived from measurements (three are those of functionals that match molecular beams, one of them RPBE), the mean absolute error was 0.41 eV (46% of the mean size) in rev-vdW-DF2, 0.50 (55%) in r²SCAN+rVV10, 0.35 (39%) in optB88-vdW and 0.16 (18%) in RPBE. On average rev-vdW-DF2 put the 7 from the gas 0.56 eV (77%) too low, the 5 splittings on the surface 0.29 eV (31%) too low and the 3 recombinations 0.28 eV (22%) too high. In rev-vdW-DF2, 29 differences between them of over 0.2 eV (0.87 on average) were 58% off, and 86% had the right sign. So rev-vdW-DF2 missed our pass mark (0.2 eV and 25%, with differences under 50% off and 85% right in sign). RPBE met it. Trends between faces are barely tested. No measured case had a halogen, a precursor or a large ligand, or was on Mo or a silicide.", "In all 26 whole reactions that were checked against tabulated enthalpies (of metal halides, carbonyls and RuO₄), all four methods put the way from the gaseous precursor to the film too far uphill, by a mean 1.6 to 1.9 eV a molecule (47% to 57% of the mean size). Their spread doesn't show this error, and how it's shared among the steps is unknown.", "A random 162 steps were searched again on PET-MAD alone, about three times as hard and from another seed. In rev-vdW-DF2 its top was over 0.1 eV lower (about 14% of a typical barrier) in 24, and that much higher in 11. Only 10 of the lower ones were converged saddles that lead to the products, and those were at most 0.5 eV lower.", "As a test of the program alone, VASP made r²SCAN+rVV10 single points on the same structures for 1099 steps of smaller fragments without spin. Its barriers differed from our DFT code's by a mean 0.004 eV (0.6% of their mean size), and by at most 0.03."], "outcome": "The top is a saddle that was converged on DFT's forces, with a negative curvature along its mode. DFT relaxations from its two sides gave the structures before and after it. Those could stop at 0.05 eV/Å, so either may be a shelf and no true minimum.", "top_above_the_reactants_eV": {"r²SCAN+rVV10": 0.48, "optB88-vdW": 0.51, "RPBE": 0.19}, "top_above_the_free_molecule_eV": {"r²SCAN+rVV10": -1.42, "optB88-vdW": -1.41, "RPBE": -0.21, "signs": "agree"}, "reaction_energy_eV": {"rev-vdW-DF2": -0.13, "r²SCAN+rVV10": -0.22, "optB88-vdW": -0.11, "RPBE": -0.32, "range": "0.21 eV, 108% of their mean size (0.11 eV without RPBE)", "signs": "agree"}, "rates": {"about": "By transition-state theory, at kT/h over the highest in free energy of the top and the two sides, with no tunnelling, diffusion or count of equivalent paths. Where two fragments meet, a constant is per site, and is to be multiplied by both coverages. The adsorbate's atoms vibrate harmonically on a rigid slab, with imaginary modes and those under 50 cm⁻¹ raised to that, which understates the entropy of what is loosely bound.", "°C": [200, 300, 400], "forward": {"rev-vdW-DF2_zero_point_change_to_the_top_eV": 0.05, "rev-vdW-DF2_prefactor_over_the_top_at_300_°C_per_s": "3.4e+14", "log10_rate_constant_per_s": {"rev-vdW-DF2": [8.4, 9.5, 10.4], "r²SCAN+rVV10": [8.8, 9.8, 10.6], "optB88-vdW": [8.4, 9.6, 10.4], "RPBE": [11.9, 12.4, 12.8], "range": [3.5, 2.9, 2.4], "range_without_RPBE": [0.4, 0.3, 0.2]}}, "backward": {"rev-vdW-DF2_zero_point_change_to_the_top_eV": 0.05, "rev-vdW-DF2_prefactor_over_the_top_at_300_°C_per_s": "3.7e+13", "log10_rate_constant_per_s": {"rev-vdW-DF2": [6.2, 7.5, 8.4], "r²SCAN+rVV10": [5.6, 7.0, 8.0], "optB88-vdW": [6.3, 7.6, 8.5], "RPBE": [7.6, 8.7, 9.4], "range": [2.0, 1.7, 1.4], "range_without_RPBE": [0.7, 0.6, 0.5]}}, "from_the_gas": {"about": "Of an ideal gas that is trapped at every collision, and then either leaves or takes this step, on 15 sites a nm².", "collisions_per_site_and_s_at_10_Pa": [7300.0, 6600.0, 6100.0], "log10_chance_per_collision": {"rev-vdW-DF2": [0.0, 0.0, 0.0], "r²SCAN+rVV10": [0.0, 0.0, 0.0], "optB88-vdW": [0.0, 0.0, 0.0], "RPBE": [-3.8, -4.0, -4.2], "range": [3.8, 4.0, 4.2], "range_without_RPBE": [0.0, 0.0, 0.0]}}}, "in_rev-vdW-DF2": {"apart": {"Al(CH3)2(Cp)*": "Al to 2 Al; C to 1 Al (×5)", "Al(CH3)(Cp)*": "Al to 4 Al; C to 1 Al (×3)", "CH3*": "C to 1 Al"}, "along_the_path": {"before": {"eV_against_the_top_on_the_structures_mesh": -0.05, "parting_Al1–C6_Å": 2.22, "bonded": "Al to 2 Al; C to 1 Al (×2)"}, "top": {"eV_against_the_top_on_the_structures_mesh": 0.0, "parting_Al1–C6_Å": 2.73, "bonded": "Al to 2 Al; C to 1 Al (×2)"}, "after": {"eV_against_the_top_on_the_structures_mesh": -0.03, "parting_Al1–C6_Å": 3.3, "bonded": "Al to 1 Al; C to 1 Al (×2)"}}, "at_the_top": {"bonds_to_the_slab_Å": {"Al1–Al(s)": [2.53, 3.17], "C6–Al(s)": [2.05], "C12–Al(s)": [2.36]}, "own_bonds_Å": {"Al1–C2": 1.98, "C10–C12": 1.44, "C12–C14": 1.42, "Al1–C16": 2.21, "C14–C16": 1.41, "Al1–C18": 2.49, "C10–C18": 1.39, "C16–C18": 1.46}, "bader_charge_e": -1.27, "bader_charges_e": {"Al1": 1.07, "C2": -0.7, "C6": -0.73, "C10": -0.05, "C12": -0.35, "C14": -0.06, "C16": -0.38, "C18": -0.16}, "work_function_eV": {"clean": 3.87, "with_it": 3.62}, "largest_move_of_a_slab_atom_Å": 0.38, "wavenumbers_cm-1": "58i 50 59 73 88 103 123 129 142 147 171 182 192 222 317 417 535 567 591 593 617 631 633 705 710 762 818 820 852 864 973 996 1039 1045 1102 1172 1175 1229 1340 1344 1370 1391 1398 1400 1407 1440 2878 2917 2928 2985 2993 2994 3018 3088 3094 3120 3124", "structure_Å": "Al1 0.00 0.00 2.46; C2 0.30 -1.56 3.64; H3 0.05 -2.50 3.13; H4 -0.28 -1.52 4.58; H5 1.37 -1.62 3.92; C6 -2.63 -0.71 2.27; H7 -2.32 0.02 3.05; H8 -3.74 -0.61 2.28; H9 -2.41 -1.72 2.64; C10 1.34 2.90 2.98; H11 2.33 3.29 2.73; C12 0.09 3.45 2.52; H13 -0.03 4.48 2.18; C14 -0.95 2.69 3.12; H15 -2.02 2.89 3.03; C16 -0.37 1.65 3.88; H17 -0.89 1.06 4.63; C18 1.07 1.81 3.80; H19 1.81 1.21 4.32; Al(s) 0.35 0.39 -0.01; Al(s) -2.26 -0.41 0.28; Al(s) -0.19 3.03 0.21"}}, "notes": ["No barrier was sought between the gas and its adsorbed state."], "doubts": ["Some of these results are doubtful; see the notes after them."], "notes_on_the_results": {"doubts": ["Al(CH3)2(Cp)* has a ring that lies on the slab, and holds its Al by only one carbon, so it's well on the way to splitting."]}, "run_times": ["a search for a fragment's poses with the learned potential PET-MAD (109 atoms): 1,713 s on 16 vCPUs (Intel Xeon).", "a search for a step's saddles with the learned potential PET-MAD (109 atoms): 2,710 s on 16 vCPUs (Intel Xeon).", "rev-vdW-DF2 search for a saddle and its ends in our DFT code, with the learned potential PET-MAD choosing the steps, 2 runs (109 atoms): 250 to 2,251 s each on 16 vCPUs (AMD EPYC).", "rev-vdW-DF2 relaxation of a slab in our DFT code (90 atoms): 31 s on 16 vCPUs (AMD EPYC).", "rev-vdW-DF2 single point on a slab in our DFT code, with a search for lower electronic states, 3 runs (90 to 109 atoms): 22 to 587 s each on 16 vCPUs (AMD EPYC, Intel Xeon).", "r²SCAN+rVV10 single point on a slab in our DFT code, with a search for lower electronic states, 2 runs (90 to 109 atoms): 128 to 209 s each on 16 vCPUs (AMD EPYC, Intel Xeon).", "optB88-vdW single point on a slab in our DFT code, with a search for lower electronic states, 2 runs (90 to 109 atoms): 55 to 123 s each on 16 vCPUs (AMD EPYC, Intel Xeon).", "RPBE single point on a slab in our DFT code, with a search for lower electronic states, 2 runs (90 to 109 atoms): 101 to 205 s each on 16 vCPUs (Intel Xeon).", "searches for saddles and their ends with a learned potential, and not DFT (109 atoms): 19 s on one shared H100.", "rev-vdW-DF2 force constants of an adsorbate by finite differences in our DFT code, 4 runs (109 atoms): 420 to 524 s each on 16 vCPUs (AMD EPYC)."]}